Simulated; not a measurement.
{"formula": "BiSbSeBr", "space_group": "R-3m", "property": "refractive index and optical absorption", "method": {"name": "r²SCAN+rVV10 by independent particles, moved to HSE06's gap, without excitons, local fields, phonons or spin–orbit coupling", "program": "dft", "known_error": "In our test on PbTe, whose gap spin–orbit coupling nearly closes, this method falsely made it a solar cell of 28% efficiency."}, "notes": ["Local fields would lower the index and the absorption most for light polarised perpendicular to its layers. In our tests on four layered semiconductors, that index less the one within the layers was 0.2 to 0.6 too high, so a large birefringence may be half the real one, and a small one many times too small or of the wrong sign. If p, d or f levels of Bi and Sb form a band edge, spin–orbit coupling mixes them, which can brighten a weak or forbidden transition, though not one that parity forbids, and can shrink the spread between polarisations.", "The onsets share the error of HSE06's gap. In our tests on 56 compounds of Tl, Pb or Bi, HSE06 without spin–orbit coupling missed the measured gap by 0.5 eV on average, and was usually too wide.", "Coordinates of k are in the reciprocal axes of the conventional cell.", "The remaining notes are on the crystal's structure and ground state.", "Without spin–orbit coupling, the gap in r²SCAN+rVV10 of a compound of Pb, Bi or Po can be far wider than the real one, as it is in PbTe and Bi₂Te₃.", "With spin–orbit coupling a gap in r²SCAN+rVV10 is usually too narrow, so it needn't be nearer the real one than the gap without."], "caution": "Some of these results are doubtful; see the notes after them.", "values": {"refractive_index_at_long_wavelengths": 3.53, "electronic_permittivity": 12.4, "refractive_index_at_589_nm": 3.56, "refractive_index_at_589_nm_by_polarisation": {"across c": 3.76, "along c": 3.11}, "birefringence_at_long_wavelengths": 0.192, "birefringence_at_589_nm": 0.652, "abbe_number": null, "onset_of_direct_absorption_at_1_per_μm_eV": 0.59, "onset_above_band_gap_eV": 0.12, "onset_of_direct_absorption_at_10_per_μm_eV": 1.7, "direct_absorption_at_589_nm_per_μm": 11, "efficiency_of_an_ideal_solar_cell_0.5_μm_thick_by_direct_absorption_percent": 12.5}, "structure": {"cell": {"a": 4.136, "c": 52.639}, "sites": [["Bi", "6c", 0, 0, 0.0565], ["Sb", "6c", 0, 0, 0.1818], ["Se", "6c", 0, 0, 0.3061], ["Br", "6c", 0, 0, 0.4263]], "relaxed_in": "r²SCAN+rVV10", "starting_structure": "a calculated one, made by putting other elements into a structure from the Materials Project or the Crystallography Open Database and relaxing it with the learned potential PET-OMat"}, "ground_state": {"method": "r²SCAN+rVV10", "program": "dft", "energy_above_hull_meV_per_atom": 24, "magnetic_order": "none"}, "notes_on_the_results": {"notes": ["Spin–orbit coupling takes much of HSE06's gap, so this spectrum, which lacks it, may be far from the real one.", "Every transition is moved up by 0.11 eV, which makes the least direct gap 0.53 eV, as in HSE06. The band gap in HSE06 is 0.47 eV, and without phonons nothing is absorbed between the two.", "The transition across r²SCAN+rVV10's least direct gap, at the zone-boundary point k = (0, 0, 1.5), is weak: its Kane energy 2|p|²/m is 0.60 eV, as a mean over polarisations (0.90 across c and 0.00 along c). That is summed over the 2 transitions within about 0.03 eV of the lowest. The first transition at that point whose mean Kane energy is 1 eV or more lies 1.20 eV higher.", "Some polarisation reaches 1 per μm at 0.57 eV, and at 0.71 eV all of them do, a spread of 0.14 eV. By axis, it is first reached at 0.71 eV across c and 0.57 eV along c.", "Up to 8 eV, the mean ε₂, smoothed by 0.1 eV, has peaks of 4.3 at 1.1 eV, 17 at 4.4 eV and 2.9 at 7.3 eV.", "Light of 589 nm lies above the direct gap, so the index there is the real part of a complex one, which we haven't tested and which can change fast with the wavelength. The mean index rises by 0.4325 from 656 to 486 nm, for an Abbe number of 5.9, which doesn't count, since the crystal absorbs at or near those wavelengths.", "Sunlight (AM1.5G) offers 66.8 mA/cm² above the band gap of 0.47 eV, of which a film 500 nm thick on a mirror, with no reflection at its front, absorbs 63.0 by direct transitions. With only the radiative loss of a perfect absorber with that gap, a film's efficiency would be 12.5%.", "Spin–orbit coupling, which is left out, leaves little or no band gap, and may move the onsets too. A solar cell's efficiency could be far from this one.", "The remaining notes are on the crystal's structure and ground state.", "Spin–orbit coupling takes the ground state's density of states at the Fermi level from 0.00 to 0.13 per eV per atom."]}, "run_times": {"this_property": ["HSE06 single point with band energies (8 atoms, 100 k-points, bands at 4 k-points): 48 s on 16 vCPUs (AMD EPYC).", "r²SCAN+rVV10 single point with independent-particle optics (8 atoms, 169 k-points, 99 bands, k·p interpolation between the k-points): 42 s on 4 vCPUs (Intel Xeon).", "r²SCAN+rVV10 single point with independent-particle optics (8 atoms, 169 k-points, 1 k-point for the optics, 12 empty bands): 35 s on 4 vCPUs (Intel Xeon).", "Together these used 18 vCPU-minutes."]}}